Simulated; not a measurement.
{"formula": "HgInGaTe4", "space_group": "I-4", "property": "refractive index and optical absorption", "method": {"name": "r²SCAN with spin–orbit coupling, by independent particles, with the shift that would give HSE06's gap without the coupling, and without excitons, local fields or phonons", "program": "dft", "known_error": "In our tests it missed 15 measured gaps of compounds of Tl, Pb or Bi by 0.4 eV on average, mostly too low, and eight refractive indices were 4% too high."}, "notes": ["Each transition is smeared by 0.1 eV, which limits how well an onset is placed.", "The onsets share the error of HSE06's gap. In our tests on 150 semiconductors to which it gave 1 to 4 eV, HSE06 missed the measured gap by 0.3 eV on average, and was up to about 1 eV too narrow in ionic ones.", "The remaining notes are on the crystal's structure and ground state.", "Without spin–orbit coupling, a narrow gap in r²SCAN+rVV10 of a compound of Sb, Te, Hg or Tl can be too wide as well as too narrow.", "With spin–orbit coupling a gap in r²SCAN+rVV10 is usually too narrow, so it needn't be nearer the real one than the gap without."], "caution": "Some of these results are doubtful; see the notes after them.", "structure": {"cell": {"a": 6.18, "c": 12.177}, "sites": [["Hg", "2a", 0, 0, 0], ["In", "2c", 0, 0.5, 0.25], ["Ga", "2b", 0, 0, 0.5], ["Te", "8g", 0.2076, 0.2623, 0.6336]], "relaxed_in": "r²SCAN+rVV10", "starting_structure": "a calculated one from the Open Quantum Materials Database"}, "values": {"refractive_index_at_long_wavelengths": 3.14, "electronic_permittivity": 9.84, "refractive_index_at_589_nm": 3.92, "refractive_index_at_589_nm_by_polarisation": {"across c": 3.93, "along c": 3.88}, "birefringence_at_long_wavelengths": 0.077, "birefringence_at_589_nm": 0.052, "abbe_number": null, "onset_of_direct_absorption_at_1_per_μm_eV": 1.29, "onset_above_band_gap_eV": 0.14, "onset_of_direct_absorption_at_10_per_μm_eV": 2.17, "direct_absorption_at_589_nm_per_μm": 8.4, "efficiency_of_an_ideal_solar_cell_0.5_μm_thick_by_direct_absorption_percent": 29.0}, "ground_state": {"method": "r²SCAN+rVV10", "program": "dft", "energy_above_hull_meV_per_atom": 0, "magnetic_order": "none"}, "notes_on_the_results": {"notes": ["Every transition is moved up by 0.34 eV, which without the coupling would make the least direct gap 1.42 eV, as in HSE06. The coupling narrows r²SCAN's least direct gap by 0.26 eV, to 0.81 eV, which the shift makes 1.16 eV. It narrows r²SCAN's band gap by 0.26 eV, and the same change turns the 1.42 eV in HSE06 into 1.16 eV.", "Some polarisation reaches 1 per μm at 1.28 eV, and at 1.37 eV all of them do, a spread of 0.09 eV. By axis, it is first reached at 1.28 eV across c and 1.37 eV along c.", "Up to 8 eV, the mean ε₂, smoothed by 0.1 eV, has a peak of 12 at 3.9 eV.", "Light of 589 nm lies above the direct gap, so the index there is the real part of a complex one, which we haven't tested and which can change fast with the wavelength. The mean index rises by 0.1462 from 656 to 486 nm, for an Abbe number of 20.0, which doesn't count, since the crystal absorbs at or near those wavelengths.", "Sunlight (AM1.5G) offers 42.1 mA/cm² above the band gap of 1.16 eV, of which a film 500 nm thick on a mirror, with no reflection at its front, absorbs 36.7. With only the radiative loss of a perfect absorber with that gap, a film's efficiency would be 29.0%.", "Without the coupling, by the same functional and shift, absorption would reach 1 per μm at 1.51 eV, which is 0.09 eV above its band gap of 1.42 eV; at 589 nm the absorption would be 5.0 per μm and the index 3.80; a film's efficiency would be 29.8%."]}, "run_times": {"this_property": ["r²SCAN single point, 2 runs (7 atoms): 8 s (36 k-points) and 19 s (200 k-points) on 4 vCPUs (Intel Xeon).", "r²SCAN single point with band energies, 2 runs (7 atoms, 36 k-points): 17 s (bands at 23 k-points) and 26 s (bands at 62 k-points) on 4 vCPUs (AMD EPYC).", "HSE06 single point with band energies (7 atoms, 75 k-points, bands at 3 k-points): 22 s on 16 vCPUs (Intel Xeon).", "r²SCAN+SOC single point with band energies (7 atoms, 36 k-points, with a search for the band edges over many further k-points): 9 s on 16 vCPUs (AMD EPYC).", "r²SCAN+SOC single point with independent-particle optics (7 atoms, 128 k-points, 3,456-point k-mesh for the optics, 192 bands): 11 min on 16 vCPUs (AMD EPYC).", "r²SCAN single point with independent-particle optics (7 atoms, 128 k-points, 3,456-point k-mesh for the optics, 96 bands): 58 s on 16 vCPUs (AMD EPYC).", "r²SCAN single point with independent-particle optics (7 atoms, 75 k-points, 96 bands, k·p interpolation between the k-points): 68 s on 4 vCPUs (AMD EPYC).", "Together these used 3.4 vCPU-hours."]}}